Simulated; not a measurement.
{"formula": "Ti3CoN", "space_group": "Cmcm", "property": "orbital make-up of the electronic states", "method": {"name": "r²SCAN, with Löwdin's projections of the states", "program": "our DFT code", "known_error": "In our tests on 61 crystals, our DFT code and VASP agreed within 0.05 eV on a centre and 1 point on a share nine times in ten, but another choice of orbitals often changes a share by 10 to 60% of itself, and typically moves a centre by 0.1 eV, or by 0.3 for an early metal's d and 0.7 for a metal's p."}, "notes": ["Our DFT code projects the states on free atoms' orbitals, made orthogonal by Löwdin's method, and our own script averages over energy, so counts and shares are approximate.", "A shell's centre is the mean energy of the middle 80% of its filled states, over all its element's atoms, and its marks are the means around their 10% and 90% points. Its count includes its share of the bonds, so a formally empty shell has one too.", "What a shell has below the lowest energy that is counted, as in the 2s bands of N, O and F, is left out, so its count can be short.", "Energies are from the Fermi level, and states are counted down to −12 eV. A shell may have gaps between its marks, so its centre is a mean and needn't be a level. Weight in a distant band can pull a mark far out, and the centre too.", "Densities of states are of both spins, and are converged to about 5%, except beside narrow peaks and in dips. Those at the Fermi level are averaged over about 0.1 eV, so beside a steep edge they take in its tail.", "The rest of the states lies in shells that aren't named, such as most elements' outer s, or in no orbital, as between the atoms. Most metals' empty p shells aren't projected on, so their neighbours' counts and shares take in part of that weight.", "The remaining notes are on the crystal's structure and ground state.", "r²SCAN can give a metal moments that are too large, or that the real one lacks, and can choose the wrong order."], "caution": "The crystal's structure or ground state is in some doubt; see the notes after the results.", "values": {"filled_shells": {"Ti 3d": {"electrons_per_atom": 2.8, "centre_eV": -2.05, "lower_mark_eV": -5.2, "upper_mark_eV": -0.4}, "Co 3d": {"electrons_per_atom": 7.8, "centre_eV": -2.2, "lower_mark_eV": -3.0, "upper_mark_eV": -1.1}, "N 2p": {"electrons_per_atom": 4.2, "centre_eV": -5.16, "lower_mark_eV": -6.1, "upper_mark_eV": -3.3}}, "states_at_the_fermi_level_per_eV_per_atom": 0.43, "mean_states_per_eV_per_atom_in_ranges_from_the_fermi_level": {"−1.5 to 0 eV": 0.78, "−0.3 to 0 eV": 0.61, "0 to 0.3 eV": 0.45, "0 to 1.5 eV": 0.8}, "shares_at_the_fermi_level_percent": {"Ti 3d": 69, "Co 3d": 21, "N 2p": 1, "the rest": 10}, "states_at_the_fermi_level_per_eV_per_atom_of_its_element": {"Ti 3d": 0.49, "Co 3d": 0.44, "N 2p": 0.027}}, "structure": {"cell": {"a": 2.988, "b": 10.444, "c": 8.079}, "sites": [["Ti", "4c", 0, 0.0596, 0.25], ["Ti", "8f", 0, 0.3691, 0.0607], ["Co", "4c", 0, 0.7469, 0.25], ["N", "4a", 0, 0, 0]], "relaxed_in": "r²SCAN", "starting_structure": "a calculated one from the Alexandria database"}, "ground_state": {"method": "r²SCAN", "program": "our DFT code", "energy_above_hull_meV_per_atom": 34, "magnetic_order": "antiferromagnetic", "kind_of_order_is_decided_in_this_method": false}, "notes_on_the_results": {"notes": ["Within 1.5 eV of the Fermi level the density of states, per eV and atom and averaged over about 0.1 eV, is highest (1.33) at +1.00 eV. Within 1.5 eV of the Fermi level it is lowest (0.42) at +0.05 eV.", "The remaining notes are on the crystal's structure and ground state.", "The magnetic order is undecided, since the lowest states are too close to rank with confidence."]}, "run_times": {"this_property": ["Our DFT code, r²SCAN single point with density of states (10 atoms, 720 k-points, 4,232-point k-mesh for the density of states, spin-polarised): 3.0 min on 16 vCPUs (AMD EPYC)."]}}